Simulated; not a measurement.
{"formula": "AgSbS2", "space_group": "Fdd2", "property": "band gap", "method": {"name": "HSE06, without phonons or spin–orbit coupling, but for the values that name the coupling", "program": "dft", "known_error": "In our tests on 80 compounds of Cu or Ag, HSE06 missed the measured gap by 0.35 eV on average, and was usually too narrow."}, "notes": ["HSE06's band edges were sought on its k-mesh, at points where the ground state's bands lie at or near their edges, and where its own levels pointed to a narrower gap. So a place that symmetry doesn't fix is usually taken from those bands, and is only rough.", "The change that spin–orbit coupling makes to the gap is from HSE06 made self-consistent with it.", "Coordinates of k are in the reciprocal axes of the conventional cell."], "caution": "The crystal's structure or ground state is in some doubt; see the notes after the results.", "values": {"band_gap_eV": 1.14, "gap_type": "indirect", "valence_top_at": "near k = (0, 0, 0.87)", "conduction_bottom_at": "zone-boundary point k = (0, 0, 1)", "least_direct_gap_eV": 1.22, "least_direct_gap_at": "near k = (0, 0, 0.92)", "band_gap_with_spin_orbit_eV": 1.01, "least_direct_gap_with_spin_orbit_eV": 1.17}, "measured": ["Measured on AgSbS2 (phase not stated): band gap 1.73 eV.", "Measured on AgSbS2 (miargyrite, monoclinic, Cc): band gap 1.72 eV (powder, diffuse reflectance spectroscopy)."], "structure": {"cell": {"a": 7.879, "b": 11.148, "c": 8.077}, "sites": [["Ag", "8a", 0, 0, 0], ["Sb", "8a", 0, 0, 0.4786], ["S", "16b", 0.0207, 0.251, 0.939]], "relaxed_in": "r²SCAN", "starting_structure": "a calculated one from the Alexandria database"}, "ground_state": {"method": "r²SCAN", "program": "dft", "energy_above_hull_meV_per_atom": 39, "band_gap_eV": 0.82, "band_gap_with_spin_orbit_eV": 0.69, "magnetic_order": "none"}, "notes_on_the_results": {"notes": ["At their nearest, the two edges' k-points lie 0.10 Å⁻¹ apart.", "The remaining notes are on the crystal's structure and ground state.", "The crystal lies 39 meV per atom above another structure of this formula, a measured one (COD 9002733) in space group C2/c."]}, "run_times": {"this_property": ["HSE06 single point with band energies, 2 runs (8 atoms): 14 s (3×3×3 k-mesh, bands at 5 k-points) and 27 s (5×5×5 k-mesh, bands at 10 k-points) on 16 vCPUs (AMD EPYC).", "HSE06 single point (8 atoms, 5×5×5 k-mesh): 22 s on 16 vCPUs (AMD EPYC).", "HSE06+SOC single point with band energies (8 atoms, 3×3×3 k-mesh, bands at 5 k-points): 89 s on 16 vCPUs (AMD EPYC).", "Together these used 41 vCPU-minutes."]}}